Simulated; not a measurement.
{"formula": "Gd2TiO5", "space_group": "P2_1/c", "property": "relaxed structure and formation energy", "method": {"name": "r²SCAN", "program": "dft", "known_error": "On oxides and halides in our tests, it missed measured formation enthalpies by 0.07 eV per atom and volumes by 1% on average. Its competing phases and elements may have used any of our builds. Put on one zero, their energies agreed within 0.13 meV per atom in nine of ten, but about one magnetic run in fifty ended in another state."}, "notes": ["The hull is built from a list of measured and predicted phases of these elements, in the same method. Most of those were relaxed by a learned potential and then loosely by DFT, which in a few left the potential's cell as it was.", "In our tests the cohesive energies of 22 transition metals missed by 0.4 eV per atom on average, and a compound carries its elements' errors in proportion.", "A label such as Gd1 counts that element's sites, in the structure's order.", "The formation energy is relative to ferromagnetic hcp Gd, ω-Ti (lower in r²SCAN than its usual form) and O₂ molecules.", "The relaxed crystal is itself among the listed phases, one from the Materials Project.", "In a wide-gap oxide of Ti, V, Nb, Ta, Mo or W, the gap in r²SCAN is typically 0 to 15% below the measured edge of absorption, by our tests.", "r²SCAN can choose the wrong magnetic order, or give one to a crystal that really has none."], "caution": "Some of these results are doubtful; see the notes after them.", "structure": {"cell": {"a": 9.495, "b": 7.067, "c": 6.915, "beta": 97.55}, "sites": [["Gd", "4e", 0.0316, 0.1194, 0.228], ["Gd", "4e", 0.349, 0.1442, -0.0283], ["Ti", "4e", 0.2992, 0.6027, -0.0266], ["O", "4e", 0.107, 0.6439, 0.9639], ["O", "4e", 0.1035, 0.1198, 0.9135], ["O", "4e", 0.2803, 0.0711, 0.2724], ["O", "4e", 0.3605, 0.0697, 0.6531], ["O", "4e", 0.4042, 0.6815, 0.4822]], "relaxed_in": "r²SCAN", "before_relaxation": {"source": "a calculated one from the Materials Project", "space_group": "P2_1/c", "cell": {"a": 9.58, "b": 7.149, "c": 6.92, "beta": 103.53}, "sites": [["Gd", "4e", 0.0292, 0.1267, 0.2303], ["Gd", "4e", 0.3606, 0.1399, 0.0303], ["Ti", "4e", 0.2991, 0.5949, 0.02], ["O", "4e", 0.1041, 0.6389, 0.987], ["O", "4e", 0.1094, 0.1143, 0.9285], ["O", "4e", 0.2808, 0.0812, 0.3183], ["O", "4e", 0.3841, 0.0713, 0.7104], ["O", "4e", 0.3961, 0.6947, 0.4889]]}}, "values": {"formation_energy_eV_per_atom": -3.617, "energy_above_hull_meV_per_atom": 48, "cohesive_energy_eV_per_atom": 6.98, "band_gap_eV": 4.36, "gap_is_direct": false, "least_direct_gap_eV": 4.42, "density_g_per_cm3": 6.39, "volume_Å3_per_atom": 14.38, "magnetic_order": "antiferromagnetic", "kind_of_order_is_decided_in_this_method": false, "net_moment_μB_per_formula_unit": 0.0, "dimensions_of_bonding": 3, "is_polar": false, "nearest_neighbours_Å": {"Ti–O": 1.78, "Gd–O": 2.27}, "neighbours": {"Gd1": "7 O at 2.27 to 2.65 Å", "Gd2": "7 O at 2.28 to 2.48 Å", "Ti": "4 O at 1.78 to 1.85 Å [TiO₄, with angles of 93 to 126°]", "O1 and O3": "1 Ti at 1.84 to 1.85 Å and 3 Gd at 2.32 to 2.65 Å", "O2": "4 Gd at 2.27 to 2.36 Å", "O4 and O5": "1 Ti at 1.78 to 1.82 Å and 2 Gd at 2.28 to 2.37 Å"}, "shortest_distances_of_other_pairs_Å": {"Gd–Ti": 3.27, "Gd–Gd": 3.5}, "lowest_mixture_of_other_formulas": [{"formula": "Gd2Ti2O7", "space_group": "Fd-3m", "share_of_atoms": 0.688, "formation_energy_eV_per_atom": -3.59, "structure_is_from": "the Materials Project"}, {"formula": "Gd2O3", "space_group": "Ia-3", "share_of_atoms": 0.312, "formation_energy_eV_per_atom": -3.722, "structure_is_from": "the Materials Project"}], "energy_above_that_mixture_meV_per_atom": 15}, "notes_on_the_results": {"notes": ["DFT reaches this structure both by itself and after a learned potential has taken the relaxation's first steps. No distortion of lower symmetry was looked for, except any that an order of spins or orbitals brings, so the crystal may be unstable against one.", "The crystal's relaxation moved far from the starting structure.", "Through its 7 O, Gd1 shares edges with 8 Gd and 1 Ti, and corners with 1 Gd and 2 Ti. Through its 7 O, Gd2 shares edges with 5 Gd and 1 Ti, and corners with 1 Gd and 4 Ti. Through its 4 O, Ti shares edges with 2 Gd, and corners with 6 Gd.", "The crystal lies 48 meV per atom above another structure of this formula, one from the Materials Project in space group Pnma. That structure has a formation energy of −3.664 eV per atom and 13.9 Å³ per atom, and is listed with 32 atoms in its primitive cell. On its own mesh of k-points, that structure's gap is 3.8 eV in r²SCAN (a full calculation may find another magnetic order, and a gap that differs by about 1 eV).", "The magnetic order is undecided, since the lowest states are too close to rank with confidence.", "The band gap is indirect, from the zone-boundary point k = (0.5, 0.5, 0) to Γ. The least direct gap lies at Γ. Here k is in the reciprocal axes of the conventional cell."]}, "run_times": {"relaxation_and_ground_state": ["The learned potential PET-OMat, first guess at the structure, which DFT may not use (32 atoms): 13 s on 4 vCPUs (AMD EPYC).", "r²SCAN single point, 57 runs (spin-polarised): from 12 s (32 atoms, 24 k-points, light settings) to 78 s (32 atoms, 90 k-points) on 16 vCPUs (AMD EPYC), summing to 22 min.", "r²SCAN relaxation, 2 runs (32 atoms, spin-polarised, 6 steps): 27 s (24 k-points) and 34 s (18 k-points) on 16 vCPUs (AMD EPYC).", "r²SCAN single point with band energies, 2 runs (32 atoms, 90 k-points, spin-polarised): 90 s (bands at 20 k-points) and 2.0 min (bands at 70 k-points) on 16 vCPUs (AMD EPYC).", "Together these used 7.1 vCPU-hours."]}}